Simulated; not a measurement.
{"material": "amorphous SiO₂/largely crystalline HfO₂ with an oxide layer of V, at 3.6×10¹⁴ cations/cm²", "family": "thinner and thicker dipole layers between amorphous silica and largely crystalline hafnia", "design": {"dopant": "V", "codopant": null, "share": 50, "cations": 4}, "added_cations_1e14_per_cm2": {"V": 3.63}, "method": "Learned potentials made this structure. NEP89 quenched the two films, and PET-MAD relaxed them, and then, with every mass set to 25 u, melted the middle of the stack at 5000 K, held it at 3200 K for 4.5 ps, cooled it to 1400 K in 9 ps and then to 100 K, and relaxed it. r²SCAN at 500 eV (PAW, Γ point, dipole correction) then relaxed it for up to 12 steps, towards 0.12 eV/Å. Atoms tagged 0 stayed where the potentials put them, and those tagged 2 moved as one body. The undoped stacks' and crystalline oxides' values were calculated beforehand in the DFT code, with the same PAW files. A threshold shift is the vacuum step of a blank, which is the same stack with a layer of HfO₂, less this stack's. The blank's layer has as many cations as this one. What HSE06 adds to the blank is taken from a blank with eight. No cell was tested for whether bonds still join the silica to the hafnia.", "check_against_measurements": "At this dose the method failed its check. With La, Al and Y, mean shifts from the blank were 0.165 V off, where predicting no shift gives 0.166, though the three came out in the measured order. From the stack with no layer, which wasn't the check's zero, they were 0.05 V off. The measured values were interpolated or scaled from other doses, and the other elements and quantities are unchecked at this one. No measured shift was compared for V.", "limits": "There is no silicon channel, gate metal or fixed charge, and the layer was put at the interface by hand. The potentials have no explicit long-range electrostatics. PET-MAD's energies favour large dipoles more than r²SCAN's do, so it probably exaggerates differences between layers. The slab's free faces can set its gap. The melt's height is fixed by an assumed volume for each oxide, which the added thickness mostly repeats.", "note": "This is one small glass. Its step scatters from glass to glass by 0.6 to 1.2 V, depending on the layer, so only the mean of many is a prediction. A state's shares are as the DFT code divides it among the atoms, and another division would give other shares.", "zero_of_the_shifts": "The blank only adds HfO₂ to HfO₂, which should shift nothing, yet its vacuum step lies 0.21 ± 0.05 V from that of the stack with no layer, for an unknown cause. So the zero of these shifts is unsure by about that much, and those from the blank were mostly more negative than the measured ones. This layer's mean shift is negative from the blank and positive from the stack with no layer, so the calculation doesn't show which way it moves a threshold.", "threshold_shift_of_all_cells_V": {"mean": -0.183, "standard_error": 0.064, "cells": 127, "mean_from_the_stack_with_no_layer": 0.032}, "r2SCAN": {"vacuum_step_hafnia_less_silica_eV": -0.265, "slab_gap_eV": 1.66, "highest_filled_state_shares": {"Si": 0.0, "O": 0.95, "Hf": 0.05, "V": 0.0}, "lowest_empty_state_shares": {"Si": 0.0, "O": 0.22, "Hf": 0.03, "V": 0.75}, "threshold_shift_V": -0.916, "largest_force_left_eV_per_angstrom": 0.115, "dopants": {"V": {"effective_coordination_number": 3.68, "oxygen_bond_angstrom": 1.715, "share_of_its_oxygens_on_Si": 0.17, "share_of_its_oxygens_on_Hf": 0.78}}, "Si_O_Si_bridges": 46, "oxygens_on_one_Si": 4, "O_O_bonds": 0}, "structure_from_the_learned_potentials": {"cell_angstrom": [10.5, 10.5, 28.0], "elements": "Si O O O O O O O O O Si Si O Si O O O O O Si O O Si Si Si O O Si O O O O O Si Si Si Si O O O Si O Si O O Si O Si O O O O O O O Si Si O O Si O Si Si O O Si O O O O O Si Hf Hf O Hf Hf O O O Hf O Hf O O O O O O O O O O O Hf Hf O O O O O O O O O O O Hf O O O Hf O Hf Hf O Hf O O Hf O Hf Hf O O Hf O O Hf O O Hf Hf O Hf O O O Hf O Hf O O Hf O O O O O V O V O O V O O V", "tags": "01001000000011111010000110011010001111010101011010101011001001100001111011121212221222222221112211222112122112121211121212221112211121211112122111111111111111", "positions_angstrom": [[1.001, 0.464, 6.126], [0.964, 9.089, 9.542], [0.733, 9.462, 5.499], [10.414, 1.648, 5.784], [4.417, 9.909, 9.96], [9.079, 9.995, 8.463], [3.467, 5.588, 7.338], [7.79, 6.24, 5.138], [2.524, 7.428, 5.513], [0.857, 7.606, 7.451], [3.625, 1.691, 6.59], [9.263, 5.832, 5.72], [0.874, 2.262, 12.269], [6.55, 9.543, 12.727], [8.79, 2.094, 12.486], [9.877, 4.367, 11.656], [7.983, 8.746, 12.758], [1.061, 4.887, 7.687], [1.679, 10.257, 11.814], [0.24, 6.236, 8.081], [2.949, 3.075, 7.076], [9.174, 3.035, 7.817], [0.988, 7.881, 5.848], [9.283, 5.433, 10.574], [3.581, 2.854, 10.384], [4.939, 6.402, 5.19], [7.831, 2.153, 5.76], [1.231, 1.163, 11.16], [10.468, 6.143, 9.682], [4.55, 7.909, 7.27], [4.904, 2.057, 9.84], [6.599, 3.22, 7.817], [0.977, 0.293, 7.732], [2.572, 4.368, 7.95], [10.052, 3.091, 12.644], [0.076, 10.31, 8.952], [4.486, 8.442, 10.634], [7.914, 8.906, 10.263], [10.41, 6.859, 5.128], [5.375, 8.656, 11.996], [3.802, 6.824, 6.305], [7.788, 2.274, 10.023], [9.294, 2.764, 6.194], [8.188, 4.761, 9.581], [5.089, 1.95, 5.922], [8.784, 8.184, 11.469], [3.066, 4.106, 9.474], [7.906, 3.385, 8.795], [2.424, 1.746, 10.269], [3.947, 0.714, 7.823], [8.819, 8.095, 17.64], [9.305, 6.053, 7.345], [10.476, 0.911, 10.154], [6.349, 5.993, 7.3], [10.424, 8.323, 11.664], [7.46, 1.9, 11.566], [7.565, 9.588, 8.794], [6.233, 4.165, 5.363], [2.889, 8.052, 11.031], [6.339, 5.727, 5.693], [6.504, 0.295, 8.568], [4.962, 0.618, 9.059], [1.402, 8.829, 11.073], [2.498, 0.951, 5.678], [7.126, 8.416, 7.775], [6.422, 2.822, 6.23], [9.533, 4.225, 5.468], [8.521, 6.592, 11.375], [5.341, 7.445, 9.603], [6.429, 3.021, 12.142], [6.805, 0.444, 11.874], [5.906, 7.376, 8.005], [9.604, 2.181, 16.011], [8.528, 3.114, 18.804], [6.946, 1.836, 18.601], [8.738, 7.094, 22.443], [5.193, 8.676, 18.651], [1.734, 8.348, 20.859], [3.712, 1.805, 19.108], [1.737, 0.374, 21.054], [3.487, 9.761, 21.343], [5.236, 8.349, 20.861], [4.397, 5.993, 17.161], [10.49, 5.944, 22.867], [3.487, 3.138, 22.814], [8.737, 5.622, 21.057], [10.487, 8.384, 22.816], [5.235, 3.098, 20.858], [6.983, 3.136, 22.813], [6.986, 8.387, 22.818], [3.488, 0.698, 22.867], [5.669, 4.417, 17.039], [8.655, 3.857, 16.894], [4.828, 1.886, 16.879], [3.487, 4.509, 21.342], [10.487, 9.759, 21.345], [10.485, 0.48, 15.257], [5.522, 4.285, 14.258], [10.488, 3.136, 22.812], [6.986, 0.697, 22.872], [1.737, 3.099, 20.858], [6.925, 9.576, 19.254], [1.046, 6.481, 18.549], [3.488, 5.947, 22.87], [4.936, 9.952, 17.093], [8.736, 8.349, 20.861], [5.239, 0.373, 21.053], [2.213, 7.12, 15.194], [6.959, 4.308, 19.272], [5.236, 5.623, 21.054], [4.09, 6.969, 15.435], [6.986, 9.759, 21.347], [3.384, 9.689, 19.119], [1.738, 7.094, 22.441], [5.353, 3.019, 18.674], [10.271, 3.418, 14.256], [7.693, 7.965, 16.117], [8.736, 0.372, 21.058], [7.594, 2.167, 15.348], [5.238, 1.844, 22.441], [3.608, 7.323, 18.402], [8.737, 1.845, 22.442], [5.236, 7.094, 22.443], [6.985, 5.948, 22.867], [3.56, 4.55, 18.813], [6.136, 0.687, 15.766], [2.228, 0.73, 17.067], [10.488, 0.697, 22.868], [1.738, 1.846, 22.441], [1.501, 8.729, 14.096], [7.64, 10.074, 16.574], [1.65, 8.311, 18.727], [6.985, 4.51, 21.342], [10.371, 4.074, 19.217], [10.488, 4.51, 21.342], [1.324, 5.672, 14.17], [7.63, 6.117, 15.352], [6.027, 7.348, 17.355], [8.684, 9.939, 18.395], [1.74, 5.624, 21.051], [7.074, 4.3, 15.67], [3.483, 8.388, 22.813], [8.736, 3.098, 20.859], [1.547, 4.617, 18.316], [6.239, 9.743, 14.308], [1.318, 8.436, 16.585], [2.681, 3.348, 14.504], [3.811, 3.336, 11.913], [5.066, 1.646, 14.054], [0.392, 9.316, 15.251], [0.803, 3.407, 16.621], [3.646, 0.723, 17.802], [9.414, 1.388, 17.829], [9.507, 8.438, 15.055], [5.046, 3.064, 13.199], [0.083, 9.559, 19.152], [2.352, 5.367, 16.456], [1.458, 4.168, 15.073]]}, "structure_after_r2SCAN": {"cell_angstrom": [10.5, 10.5, 28.0], "elements": "Si O O O O O O O O O Si Si O Si O O O O O Si O O Si Si Si O O Si O O O O O Si Si Si Si O O O Si O Si O O Si O Si O O O O O O O Si Si O O Si O Si Si O O Si O O O O O Si Hf Hf O Hf Hf O O O Hf O Hf O O O O O O O O O O O Hf Hf O O O O O O O O O O O Hf O O O Hf O Hf Hf O Hf O O Hf O Hf Hf O O Hf O O Hf O O Hf Hf O Hf O O O Hf O Hf O O Hf O O O O O V O V O O V O O V", "tags": "01001000000011111010000110011010001111010101011010101011001001100001111011121212221222222221112211222112122112121211121212221112211121211112122111111111111111", "positions_angstrom": [[1.001, 0.464, 6.126], [0.955, 9.095, 9.525], [0.733, 9.462, 5.499], [10.414, 1.648, 5.784], [4.406, 9.922, 9.958], [9.079, 9.995, 8.463], [3.467, 5.588, 7.338], [7.79, 6.24, 5.138], [2.524, 7.428, 5.513], [0.857, 7.606, 7.451], [3.625, 1.691, 6.59], [9.263, 5.832, 5.72], [0.825, 2.268, 12.301], [6.51, 9.623, 12.751], [8.754, 2.145, 12.487], [9.883, 4.358, 11.534], [7.928, 8.804, 12.734], [1.061, 4.887, 7.687], [1.715, 10.298, 11.746], [0.24, 6.236, 8.081], [2.949, 3.075, 7.076], [9.174, 3.035, 7.817], [0.988, 7.881, 5.848], [9.254, 5.465, 10.54], [3.553, 2.882, 10.344], [4.939, 6.402, 5.19], [7.831, 2.153, 5.76], [1.201, 1.206, 11.16], [10.448, 6.183, 9.67], [4.55, 7.909, 7.27], [4.873, 2.063, 9.839], [6.599, 3.22, 7.817], [0.977, 0.293, 7.732], [2.572, 4.368, 7.95], [10.014, 3.154, 12.61], [0.07, 10.32, 8.952], [4.477, 8.464, 10.649], [7.889, 8.923, 10.26], [10.41, 6.859, 5.128], [5.343, 8.723, 12.016], [3.802, 6.824, 6.305], [7.799, 2.268, 10.002], [9.294, 2.764, 6.194], [8.153, 4.787, 9.551], [5.089, 1.95, 5.922], [8.754, 8.216, 11.477], [3.079, 4.152, 9.458], [7.906, 3.385, 8.795], [2.362, 1.821, 10.247], [3.947, 0.714, 7.823], [8.362, 8.64, 17.537], [9.305, 6.053, 7.345], [10.455, 0.922, 10.15], [6.349, 5.993, 7.3], [10.396, 8.38, 11.643], [7.445, 1.953, 11.553], [7.565, 9.588, 8.794], [6.233, 4.165, 5.363], [2.874, 8.075, 11.03], [6.339, 5.727, 5.693], [6.504, 0.295, 8.568], [4.961, 0.621, 9.059], [1.39, 8.861, 11.057], [2.498, 0.951, 5.678], [7.126, 8.416, 7.775], [6.422, 2.822, 6.23], [9.533, 4.225, 5.468], [8.512, 6.616, 11.374], [5.337, 7.466, 9.609], [6.434, 3.146, 12.028], [6.757, 0.52, 11.883], [5.906, 7.376, 8.005], [9.272, 2.686, 15.959], [8.134, 3.746, 18.666], [6.538, 2.478, 18.456], [8.33, 7.759, 22.284], [4.805, 9.276, 18.53], [1.326, 9.013, 20.699], [3.268, 2.46, 18.833], [1.33, 1.038, 20.894], [3.079, 10.425, 21.183], [4.829, 9.013, 20.701], [4.013, 6.593, 17.064], [10.082, 6.609, 22.707], [3.079, 3.802, 22.654], [8.329, 6.286, 20.898], [10.079, 9.049, 22.656], [4.828, 3.762, 20.698], [6.575, 3.801, 22.654], [6.578, 9.051, 22.659], [3.08, 1.362, 22.708], [5.251, 5.0, 16.843], [8.326, 4.436, 16.732], [4.537, 2.439, 16.677], [3.079, 5.174, 21.183], [10.079, 10.424, 21.186], [10.089, 0.968, 15.188], [5.351, 4.562, 14.021], [10.08, 3.801, 22.652], [6.578, 1.362, 22.712], [1.33, 3.764, 20.698], [6.507, 10.215, 19.108], [0.662, 7.073, 18.415], [3.08, 6.611, 22.71], [4.602, 10.51, 16.926], [8.328, 9.013, 20.701], [4.831, 1.038, 20.894], [1.828, 7.59, 15.062], [6.556, 4.956, 19.094], [4.828, 6.288, 20.894], [3.706, 7.503, 15.291], [6.579, 10.424, 21.188], [3.017, 10.333, 18.943], [1.331, 7.758, 22.281], [4.957, 3.646, 18.513], [10.129, 3.707, 14.145], [7.261, 8.535, 15.956], [8.328, 1.037, 20.898], [7.28, 2.7, 15.244], [4.83, 2.509, 22.281], [3.219, 7.934, 18.295], [8.329, 2.509, 22.283], [4.829, 7.759, 22.284], [6.578, 6.612, 22.708], [3.201, 5.193, 18.712], [5.857, 1.197, 15.683], [1.932, 1.244, 16.768], [10.08, 1.362, 22.708], [1.33, 2.511, 22.281], [1.13, 9.211, 14.002], [7.371, 10.684, 16.488], [1.283, 8.894, 18.594], [6.578, 5.175, 21.183], [9.948, 4.738, 19.075], [10.08, 5.174, 21.182], [1.036, 6.085, 14.035], [7.204, 6.68, 15.194], [5.628, 7.924, 17.244], [8.315, 10.453, 18.307], [1.332, 6.289, 20.891], [6.736, 4.854, 15.572], [3.075, 9.052, 22.653], [8.328, 3.763, 20.699], [1.162, 5.202, 18.227], [6.222, 9.879, 14.34], [0.984, 8.951, 16.478], [2.44, 3.806, 14.536], [3.748, 3.453, 11.846], [4.904, 1.825, 13.883], [0.046, 9.817, 15.173], [0.465, 3.946, 16.563], [3.307, 1.307, 17.58], [9.039, 1.993, 17.785], [9.177, 8.912, 15.036], [5.031, 3.255, 13.038], [-0.274, 10.16, 18.999], [1.978, 5.926, 16.376], [1.178, 4.622, 15.01]]}, "run_times": ["melt and quench of 2 cells with the learned potential PET-MAD, 64 runs (158 atoms): 4,164 to 5,514 s each on 4 vCPUs (AMD EPYC).", "r²SCAN relaxation, 128 runs (158 atoms): 107 to 878 s each on 16 vCPUs (AMD EPYC, Intel Xeon).", "HSE06 single point, 4 runs (158 atoms): 490 to 1,251 s each on 16 vCPUs (AMD EPYC, Intel Xeon)."]}